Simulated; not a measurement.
{"formula": "C12H8CdN10S2", "space_group": "Aea2", "property": "electric field gradients and quadrupole couplings", "method": {"name": "r²SCAN+rVV10", "program": "dft", "known_error": "In our tests on 74 crystals, 83 quadrupole couplings of various elements lay typically 10% from the measured ones, and within 25% four times in five, though small ones can be far off."}, "notes": ["The gradients are for atoms at rest. Vzz is the tensor's principal value of largest size. A coupling is the size of eQVzz/h, for the isotope's tabulated quadrupole moment Q (Stone, IAEA, INDC(NDS)-0833, 2021). A site's number counts its element's sites in the structure's order.", "Our tests had no ²H, and no ¹⁴N in a molecule. Where water or a CH₃, NH₃ or NH₄ group turns, a measured coupling is an average, and can be far smaller.", "The remaining notes are on the crystal's structure and ground state.", "The gap in r²SCAN+rVV10 is typically 20 to 30% too narrow, by our tests."], "caution": "Some of these results are doubtful; see the notes after them.", "structure": {"cell": {"a": 8.425, "b": 18.765, "c": 10.245}, "sites": [["Cd", "4a", 0, 0, -0.0037], ["C", "8b", 0.1179, 0.178, 0.165], ["C", "8b", 0.1682, 0.2403, 0.221], ["C", "8b", 0.191, 0.3987, 0.0097], ["C", "8b", 0.2031, 0.1186, 0.8096], ["C", "8b", 0.2178, 0.2379, 0.8209], ["C", "8b", 0.2498, 0.0123, 0.752], ["N", "8b", 0.1533, 0.1782, 0.8653], ["N", "8b", 0.1562, 0.0497, 0.1739], ["N", "8b", 0.1625, 0.0509, 0.8355], ["N", "8b", 0.1696, 0.4065, 0.5093], ["N", "8b", 0.1853, 0.1178, 0.2107], ["H", "8b", 0.0307, 0.1724, 0.0881], ["H", "8b", 0.1183, 0.2904, 0.1885], ["H", "8b", 0.1771, 0.2867, 0.8668], ["H", "8b", 0.2455, 0.4549, 0.2471], ["S", "8b", 0.0015, 0.3862, 0.0109]], "relaxed_in": "r²SCAN+rVV10", "starting_structure": "a measured one from the Crystallography Open Database"}, "values": {"sites": {"Cd": {"Vzz_1e21_V_per_m2": -5.06, "asymmetry": 0.26}, "C1": {"Vzz_1e21_V_per_m2": -3.95, "asymmetry": 0.48}, "C2": {"Vzz_1e21_V_per_m2": 2.59, "asymmetry": 0.26}, "C3": {"Vzz_1e21_V_per_m2": -3.54, "asymmetry": 0.07}, "C4": {"Vzz_1e21_V_per_m2": -1.98, "asymmetry": 0.15}, "C5": {"Vzz_1e21_V_per_m2": 3.77, "asymmetry": 0.59}, "C6": {"Vzz_1e21_V_per_m2": -2.68, "asymmetry": 0.89}, "N1": {"Vzz_1e21_V_per_m2": -9.1, "asymmetry": 0.09, "Vzz_axis": "at 55° to its shortest bond (to C)", "isotope": "14N", "quadrupole_coupling_size_MHz": 4.5, "highest_NQR_line_MHz": 3.48}, "N2": {"Vzz_1e21_V_per_m2": 8.87, "asymmetry": 0.51, "Vzz_axis": "along b", "isotope": "14N", "quadrupole_coupling_size_MHz": 4.39, "highest_NQR_line_MHz": 3.85}, "N3": {"Vzz_1e21_V_per_m2": -4.97, "asymmetry": 0.75, "Vzz_axis": "at 50° to its shortest bond (to C)", "isotope": "14N", "quadrupole_coupling_size_MHz": 2.45, "highest_NQR_line_MHz": 2.3}, "N4": {"Vzz_1e21_V_per_m2": -3.06, "asymmetry": 0.05, "Vzz_axis": "along a (towards a neighbouring C)", "isotope": "14N", "quadrupole_coupling_size_MHz": 1.51, "highest_NQR_line_MHz": 1.15}, "N5": {"Vzz_1e21_V_per_m2": 4.44, "asymmetry": 0.95, "Vzz_axis": "towards a neighbouring N", "isotope": "14N", "quadrupole_coupling_size_MHz": 2.19, "highest_NQR_line_MHz": 2.16}, "H1": {"Vzz_1e21_V_per_m2": 2.66, "asymmetry": 0.09, "isotope": "2H", "quadrupole_coupling_size_MHz": 0.184, "highest_NQR_line_MHz": 0.142}, "H2": {"Vzz_1e21_V_per_m2": 2.79, "asymmetry": 0.07, "isotope": "2H", "quadrupole_coupling_size_MHz": 0.193, "highest_NQR_line_MHz": 0.148}, "H3": {"Vzz_1e21_V_per_m2": 2.72, "asymmetry": 0.06, "isotope": "2H", "quadrupole_coupling_size_MHz": 0.188, "highest_NQR_line_MHz": 0.144}, "H4": {"Vzz_1e21_V_per_m2": 2.87, "asymmetry": 0.07, "isotope": "2H", "quadrupole_coupling_size_MHz": 0.199, "highest_NQR_line_MHz": 0.152}, "S": {"Vzz_1e21_V_per_m2": 20.3, "asymmetry": 0.01, "isotope": "33S", "quadrupole_coupling_size_MHz": 34.1, "highest_NQR_line_MHz": 17.0}}}, "ground_state": {"method": "r²SCAN+rVV10", "program": "dft", "energy_above_hull_meV_per_atom": 256, "magnetic_order": "none"}, "notes_on_the_results": {"notes": ["By Löwdin's projections, N1's p orbital along the axis of Vzz holds 1.60 electrons, and the two across it 1.15 each on average; N2's p orbital along the axis of Vzz holds 0.98 electrons, and the two across it 1.43 each on average; N3's p orbital along the axis of Vzz holds 1.56 electrons, and the two across it 1.23 each on average. These counts move charge from anions to cations, so they compare only between sites with like neighbours, and to about 0.03 electron. In our tests such counts followed large changes of a gradient, but not always those of about 10%.", "Where the asymmetry is near 1, Vzz's sign and axis say little."]}, "run_times": {"this_property": ["r²SCAN+rVV10 single point with electric field gradients (66 atoms, 48 k-points): 41 s on 16 vCPUs (AMD EPYC).", "r²SCAN+rVV10 single point (66 atoms, 48 k-points): 63 s on 16 vCPUs (AMD EPYC).", "Together these used 28 vCPU-minutes."]}}